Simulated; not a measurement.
{"formula": "Rb4ClF3", "space_group": "Cmmm", "property": "spin–orbit splittings at the band edges", "method": {"name": "r²SCAN with spin–orbit coupling", "program": "dft", "known_error": "In our tests on 11 semiconductors with no atom heavier than tellurium, r²SCAN's split-off energies were typically 5% under the measured ones (in Carrier and Wei, arXiv:cond-mat/0403409), while its gaps are usually too narrow, and its spin splittings have had only one test against measurement (Sakano et al., arXiv:1205.3005)."}, "notes": ["The bands, and so the gap, were made self-consistent with spin–orbit coupling, with no atom moved.", "The crystal has an inversion, which with time reversal keeps every level twofold, so no band's spins are split.", "The remaining notes are on the crystal's structure and ground state.", "The gap of a halide in r²SCAN+rVV10 is typically 25 to 35% too narrow, by our tests."], "structure": {"cell": {"a": 8.3, "b": 11.716, "c": 4.121}, "sites": [["Rb", "4g", 0.221, 0, 0], ["Rb", "4j", 0, 0.2364, 0.5], ["Cl", "2c", 0.5, 0, 0.5], ["F", "2d", 0, 0, 0.5], ["F", "4e", 0.25, 0.25, 0]], "relaxed_in": "r²SCAN+rVV10", "starting_structure": "a calculated one from the Alexandria database"}, "values": {"r²SCAN_gap_without_the_coupling_eV": 5.87, "r²SCAN_gap_with_the_coupling_eV": 5.85, "valence_top_at": "Γ", "conduction_bottom_at": "Γ", "valence_spin_splitting_meV": 0, "valence_spin_splitting_coefficient_α_eV_Å": 0, "conduction_spin_splitting_meV": 0, "conduction_spin_splitting_coefficient_α_eV_Å": 0}, "ground_state": {"method": "r²SCAN+rVV10", "program": "dft", "energy_above_hull_meV_per_atom": 52, "magnetic_order": "none"}, "notes_on_the_results": {"notes": ["Without the coupling, neither edge is a threefold level that lies clear of the other bands, so no split-off energy is given."]}, "run_times": {"this_property": ["r²SCAN single point, 2 runs (8 atoms): 7 s (54 k-points) and 12 s (224 k-points) on 4 vCPUs (Intel Xeon).", "r²SCAN single point with band energies, 2 runs (8 atoms, 54 k-points): 6 s (bands at 4 k-points) and 18 s (bands at 76 k-points) on 4 vCPUs (Intel Xeon).", "r²SCAN+SOC single point with band energies (8 atoms, 54 k-points, with a search for the band edges over many further k-points): 8 s on 16 vCPUs (Intel Xeon).", "Together these used 5.0 vCPU-minutes."]}}